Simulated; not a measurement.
{"formula": "LaY3Cu2", "space_group": "P4/mmm", "property": "Bader charges", "method": {"name": "r²SCAN, with Bader's analysis of the density", "program": "our DFT code", "known_error": "In our tests on over 100 crystals, our DFT code's and VASP's mean charges of an element differed by 0.01 e in the median, and by about 0.3 e at most, in perchlorates, where our DFT code's match a calculation with all the electrons."}, "notes": ["Sites are numbered by element in the order of the structure's list, and are given only where an element's atoms differ by 0.05 e or more.", "A Bader charge is not an oxidation state: in a salt it's usually smaller, and in an alloy it also counts how the atoms share the space.", "Our own script averages the atoms' charges, and gives any maximum of the density on a bond between two like atoms of a non-metal or metalloid to those atoms.", "Electrons between the atoms, as in an electride, count as an atom's unless the density has a maximum there."], "structure": {"cell": {"a": 3.494, "c": 12.604}, "sites": [["La", "1a", 0, 0, 0], ["Y", "1d", 0.5, 0.5, 0.5], ["Y", "2h", 0.5, 0.5, 0.2308], ["Cu", "2g", 0, 0, 0.3606]], "relaxed_in": "r²SCAN", "starting_structure": "a calculated one from the Alexandria database"}, "values": {"mean_charges_e": {"La": -0.23, "Y": 1.23, "Cu": -1.73}, "charges_of_unlike_sites_e": {"Y1": 1.52, "Y2": 1.08}, "mean_basin_volumes_Å3": {"La": 39.0, "Y": 20.3, "Cu": 27.0}}, "ground_state": {"method": "r²SCAN", "program": "our DFT code", "energy_above_hull_meV_per_atom": 37, "magnetic_order": "none"}, "run_times": {"this_property": ["Our DFT code, r²SCAN single point with Bader charges (6 atoms, 588 k-points): 18 s on 4 vCPUs (AMD EPYC)."]}}